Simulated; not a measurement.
{"formula": "CuAl0.1Sc0.9O2", "space_group": "P6_3/mmc", "property": "random alloy", "of": {"alloy": "CuAl1-xScxO2", "x": 0.9}, "method": {"name": "r²SCAN on a special quasirandom cell of 120 atoms, at 0 K and without the entropy of mixing; the gap is HSE06's without spin–orbit coupling, self-consistent on one k-point, plus what a dense mesh adds in the end members, and with degenerate band edges averaged", "program": "The DFT code, and icet 4.0 for the arrangement", "known_error": "In our tests on 80 compounds of Cu or Ag, HSE06 missed the measured gap by 0.35 eV on average, and was usually too narrow."}, "notes": ["A point with no name holds a band edge of an end member, and in the alloy may lie on a valley's slope.", "In our tests two codes' mixing energies differed by up to 1.3 meV per atom, which here would be 0.06 eV in the interaction parameter.", "The cell holds only 3 Al atoms, so it is a rough stand-in for a random alloy, above all for the bowing.", "The distances are means over each shared site's 6 nearest atoms.", "r²SCAN binds monovalent Cu in oxides too weakly against divalent Cu and the metal, by about 0.1 eV for each Cu atom in our test against measurement. So it makes Cu₂O unstable against CuO and Cu, though the real one is stable.", "Coordinates of k are in the reciprocal axes of the conventional cell."], "structure": {"cell": {"a": 3.181, "c": 11.34}, "sites": [["Cu", "2c", "1/3", "2/3", 0.25], [{"Al": 0.1, "Sc": 0.9}, "2a", 0, 0, 0], ["O", "4f", "1/3", "2/3", 0.0892]], "relaxed_in": "r²SCAN", "starting_structure": "one between the relaxed CuAlO2 and CuScO2, both begun in the structure of CuAlO2, which is a measured one from the Crystallography Open Database"}, "values": {"band_gap_eV": 3.64, "band_gap_with_spin_orbit_eV": 3.63, "gap_type": "indirect", "valence_top_at": "H", "conduction_bottom_at": "near k = (0.47, 0, 0)", "least_direct_gap_eV": 3.85, "gaps_to_the_conduction_edge_at_other_points_eV": {"near k = (0.42, 0.15, 0.06)": 3.93, "Γ": 3.94}, "bowing_at_this_x_eV": 0.73, "end_members_gaps_in_this_structure_eV": {"CuAlO2": 3.5, "CuScO2": 3.69}, "mixing_energy_meV_per_atom": 15.1, "interaction_parameter_eV_per_shared_site": 0.669, "formation_energy_eV_per_atom": -2.546, "density_g_per_cm3": 4.64, "volume_Å3_per_atom": 12.42, "volume_above_vegards_law_percent": 0.0, "mean_nearest_neighbour_distances_Å": {"Al–O": 1.95, "Sc–O": 2.11}}, "ground_state": {"method": "r²SCAN", "program": "dft", "energy_above_hull_meV_per_atom": 26}, "notes_on_the_results": {"notes": ["The bowing is of the gap from H to near k = (0.47, 0, 0), which is 3.84 eV in CuAlO2 and 3.69 in CuScO2.", "Among measured and predicted phases the hull is of Sc2O3 (Ia-3), CuO (C2/c), Cu and CuAlO2 (P6_3/mmc), and lies 11 meV per atom below the end members in this structure, from which the mixing energy is taken.", "The structure is the supercell's average, in CuAlO2's symmetry, and the atoms lie up to 0.20 Å from its sites. A learned potential took the relaxation's first steps, and DFT finished it.", "The formation energy is relative to fcc Cu, fcc Al, hcp Sc (ferromagnetic in r²SCAN, unlike the real metal; the moments lower that metal by about 40 meV per Sc atom) and O₂ molecules."]}, "run_times": {"this_property": ["r²SCAN single point, 2 runs (8 atoms): 4 s (128 k-points, spin-polarised) and 8 s (676 k-points) on 4 vCPUs.", "r²SCAN relaxation (8 atoms, 128 k-points, 6 steps): 10 s on 4 vCPUs (Intel Xeon Platinum 8488C).", "r²SCAN single point with band energies, 2 runs (8 atoms, 128 k-points): 5 s (bands at 91 k-points) and 6 s (bands at 29 k-points) on 4 vCPUs.", "The learned potential PET-MAD, first guess at the structure, which DFT may not use (8 atoms): 8 s on 4 vCPUs (AMD EPYC).", "r²SCAN single point, 5 runs (8 atoms): from 4 s (120 k-points) to 10 s (576 k-points) on 4 vCPUs (AMD EPYC), summing to 32 s.", "r²SCAN relaxation, 3 runs (8 atoms): from 7 s (72 k-points, 2 steps) to 8 s (72 k-points, 6 steps) on 4 vCPUs (AMD EPYC), summing to 23 s.", "r²SCAN relaxation (120 atoms, 2×2×2 k-mesh, 4 steps): 96 s on 16 vCPUs (AMD EPYC).", "r²SCAN single point with band energies, 4 runs (8 atoms): from 3 s (15 k-points, bands at 4 k-points) to 11 s (98 k-points, bands at 79 k-points) on 4 vCPUs (AMD EPYC), summing to 28 s.", "r²SCAN single point with band energies (120 atoms, 1 k-point, bands at 17 k-points): 2.2 min on 16 vCPUs (AMD EPYC).", "The learned potential PET-MAD, relaxations of the shaken end members, with the choice of their supercell (120 atoms): 66 s on 4 vCPUs (AMD EPYC).", "HSE06 single point with band energies, 4 runs (8 atoms, bands at 4 k-points): from 11 s (128 k-points) to 14 s (98 k-points) on 16 vCPUs (AMD EPYC), summing to 49 s.", "icet and the learned potential PET-MAD, search for a special quasirandom structure, and its relaxation to start DFT from (120 atoms): 60 s on 4 vCPUs (AMD EPYC).", "r²SCAN+SOC single point with band energies, 2 runs (8 atoms, 15 k-points, bands at 4 k-points): 4 to 9 s each on 4 vCPUs (AMD EPYC).", "HSE06 single point with unfolded bands (120 atoms, 1 k-point, bands at 4 k-points): 58 min on 16 vCPUs (AMD EPYC).", "Together these used 17 vCPU-hours.", "Its runs, timed or not, include those on its pure end members."]}}